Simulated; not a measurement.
{"material": "I4/mmm In(101) on Fm-3m ScAs(100)", "family": "joints between two conductors", "design": {"substrate": "ScAs", "film": "In", "fit": 1}, "method": "One abrupt interface between two stoichiometric slabs in vacuum, at 0 K, with the film strained to the substrate. Indices are on the axes of each space group's standard setting. Each crystal was relaxed beforehand in r²SCAN+rVV10 in VASP. The learned potential PET-MAD ranked its faces and endings, and with D3 chose the arrangement, and but for magnetic metals and some other magnets set the film's thinning and inner displacements and each slab's far face, which DFT holds as they are. r²SCAN+rVV10 in our DFT code (PAW, 480 eV, dipole correction) relaxed up to 6 Å on each side of the interface, and the same atoms of each slab alone, for up to three pairs of endings. The values are those of the pair with the highest work of separation less the cost of its two cuts, which is the potential's less what the bare slabs gain in DFT.", "check_against_measurements": {"summary": "The works were compared with published values for 30 pairs. The 6 pairs of solid elements, whose values rest on estimated surface energies, were 0.27 J/m² off (root mean square), but the 24 of a metal on a carbide, nitride or boride, mostly measured as liquid drops and then raised by 28% (the median by which the solid metals' calculated surface energies exceed their liquids' measured surface tensions), were 1.3 J/m² too high on average, and their differences hardly beat predicting none (1.15 against 1.26 J/m²). The work functions of 41 faces, nearly all of elements, were 0.31 eV off, and 0.11 eV too low on average. Works between other compounds, and the distance, are unchecked. About a fifth of the library was added after this comparison: most of its magnets, ordered alloys and semimetals, every crystal of over 24 atoms, and those with Pr, Nd or a noble gas.", "properties": {"work of separation": {"bar": "missed, with an error in a change of 1.18 J/m², against a bar of 0.45 and 1.44 for predicting no change", "least_change_taken_as_resolved": "1.45 J/m²"}, "contact potential": {"bar": "missed, with an error in a change of 0.41 eV, against a bar of 0.30 and 0.82 for predicting no change", "least_change_taken_as_resolved": "0.45 eV"}}}, "warnings": ["Nothing tests how far the two crystals would react in time, or whether this interface could be grown. Other faces, endings or oxygen contents can give very different values."], "caution": "Some of these results are doubtful; see the notes after them.", "substrate": {"formula": "ScAs", "space_group": "Fm-3m", "face": "(100)", "cells_in_the_ending": 1, "outer_planes_before_relaxing": "ScAs, ScAs at 2.7 Å", "on_the_relaxed_bare_face": "each element's outermost atom lies at a depth of 0.0 Å for As and 0.2 Å for Sc", "bare_work_function_eV": 4.34}, "film": {"formula": "In", "space_group": "I4/mmm", "face": "(101)", "cells_in_the_ending": 1, "outer_planes_before_relaxing": "In, In at 2.7 Å", "note": "The lattice lengths are the unstrained crystal's, and the bare levels the strained film's.", "bare_work_function_eV": 4.0}, "fit": "5 cells of In(101) on 3 of ScAs(100), with [1-3-1] along [001], in 44.9 Å² and 55 atoms; the film is strained by −1.2% and −4.7% in the plane and +4.8% along its normal", "values": {"work_of_separation_J_per_m2": 0.82, "shortest_distance_across_A": 2.81, "contact_potential_eV": -0.34}, "standard_errors": {}, "definitions": {"work_of_separation_J_per_m2": "The energy to part the interface into two relaxed slabs, with the film still strained.", "shortest_distance_across_A": "The shortest distance between an atom of the substrate and one of the film.", "contact_potential_eV": "The film's work function less the substrate's, on the bare faces that join."}, "search": ["the learned potential PET-MAD, with D3's dispersion, relaxed 32 placings, and has a work of separation of 0.91 J/m² for this one", "ScAs ends, before relaxing and in one cell of its face, in ScAs, ScAs at 2.7 Å"], "other_endings": [], "bonding": "shortest distance across 2.81 Å (In–As, the film's atom first); contacts within 1.17 times their covalent radii and 0.7 Å of both atoms' shortest: In–As 6.7 per nm² at 2.81–2.93 Å, In–Sc 8.9 per nm² at 3.28–3.38 Å", "structure": {"cell_A": [[3.868, 3.868, 0.0], [-7.736, 3.868, 0.0], [0.0, 0.0, 38.4]], "symbols": "Sc As Sc As Sc As Sc As Sc As Sc As Sc As Sc As Sc As Sc As Sc As Sc As Sc As Sc As Sc As In In In In In In In In In In In In In In In In In In In In In In In In In", "substrate_atoms": 30, "positions_from_the_learned_potential_A": [[-3.87, 3.87, 6.84], [-1.93, 5.8, 6.66], [-1.93, 5.8, 9.46], [-3.87, 3.87, 9.48], [-3.87, 3.87, 12.2], [-1.93, 5.8, 12.2], [-1.94, 5.8, 14.89], [-3.87, 3.87, 14.91], [-3.85, 3.88, 17.55], [-1.92, 5.81, 17.66], [-0.0, 0.0, 6.84], [1.94, 1.94, 6.66], [1.93, 1.94, 9.46], [-0.0, 0.0, 9.48], [0.0, 0.0, 12.2], [1.93, 1.93, 12.2], [-5.8, 5.8, 14.91], [3.87, 3.87, 14.94], [-7.72, 3.88, 17.6], [1.95, 1.95, 17.71], [-0.0, 3.87, 6.84], [-1.93, 1.94, 6.66], [-1.93, 1.94, 9.46], [-0.0, 3.87, 9.48], [-0.0, 3.87, 12.2], [-1.93, 1.93, 12.2], [-1.94, 1.93, 14.91], [0.0, 3.86, 14.94], [0.01, 3.88, 17.6], [-1.92, 1.94, 17.72], [1.41, 4.51, 31.74], [-2.99, 2.44, 28.95], [-1.21, 1.94, 26.16], [1.3, 4.47, 23.44], [0.06, 3.21, 20.82], [-4.78, 2.96, 31.74], [-5.31, 4.76, 28.95], [-3.53, 4.26, 26.16], [-4.92, 2.85, 23.27], [-2.31, 5.43, 20.41], [-1.68, 3.73, 31.74], [-2.22, 5.54, 28.95], [-0.44, 5.04, 26.16], [-1.84, 3.66, 23.37], [-2.99, 2.32, 20.39], [0.64, 1.41, 31.74], [0.1, 3.22, 28.95], [1.89, 2.72, 26.16], [0.57, 1.34, 23.44], [3.21, 3.93, 20.81], [-4.0, 6.05, 31.74], [3.2, 3.99, 28.95], [-6.62, 3.49, 26.16], [-4.12, 5.93, 23.36], [-5.43, 4.75, 20.37]], "relaxed_positions_A": [[-3.87, 3.87, 6.84], [-1.93, 5.8, 6.66], [-1.93, 5.8, 9.46], [-3.87, 3.87, 9.48], [-3.87, 3.87, 12.2], [-1.93, 5.8, 12.2], [-1.93, 5.8, 14.9], [-3.87, 3.87, 14.91], [-3.85, 3.89, 17.55], [-1.91, 5.83, 17.67], [-0.0, 0.0, 6.84], [1.94, 1.94, 6.66], [1.93, 1.94, 9.46], [-0.0, 0.0, 9.48], [0.0, 0.0, 12.2], [1.93, 1.93, 12.2], [-5.8, 5.8, 14.92], [3.87, 3.87, 14.93], [-7.72, 3.89, 17.59], [1.96, 1.96, 17.71], [-0.0, 3.87, 6.84], [-1.93, 1.94, 6.66], [-1.93, 1.94, 9.46], [-0.0, 3.87, 9.48], [0.0, 3.87, 12.2], [-1.93, 1.93, 12.2], [-1.94, 1.93, 14.92], [0.0, 3.87, 14.93], [0.02, 3.88, 17.6], [-1.92, 1.95, 17.72], [1.53, 4.52, 31.77], [-2.88, 2.45, 28.99], [-1.1, 1.95, 26.2], [1.29, 4.49, 23.44], [0.04, 3.16, 20.8], [-4.66, 2.97, 31.77], [-5.2, 4.77, 28.99], [-3.42, 4.27, 26.2], [-4.95, 2.85, 23.21], [-2.29, 5.44, 20.43], [-1.57, 3.74, 31.77], [-2.11, 5.55, 28.99], [-0.32, 5.05, 26.2], [-1.85, 3.68, 23.39], [-3.0, 2.32, 20.42], [0.75, 1.42, 31.77], [0.21, 3.23, 28.99], [2.0, 2.73, 26.2], [0.57, 1.34, 23.45], [3.16, 3.91, 20.79], [-3.89, 6.06, 31.77], [3.31, 4.0, 28.99], [-6.51, 3.5, 26.2], [-4.13, 5.92, 23.38], [-5.41, 4.73, 20.41]], "largest_force_eV_per_A": 0.023}, "notes_on_the_results": {"warnings": ["ScAs has few states at its Fermi level, which its faces, strain or doping can therefore move, and it's calculated without spin–orbit coupling.", "The calculated cell of In differs in shape from its measured one by over 5%, so the fit and the strains may not be the real crystal's."]}, "run_times": ["structure search with the learned potential PET-MAD and D3 (55 atoms): 52 s on 16 vCPUs (Intel Xeon).", "r²SCAN+rVV10 relaxation of a slab in our DFT code, 3 runs (25 to 55 atoms): 19 to 42 s each on 16 vCPUs (AMD EPYC).", "r²SCAN+rVV10 single point of a slab in our DFT code (55 atoms): 208 s on 60 vCPUs (Intel Xeon).", "r²SCAN+rVV10 single point of a slab in our DFT code, 2 runs (25 to 30 atoms): 61 to 80 s each on 16 vCPUs (AMD EPYC)."]}